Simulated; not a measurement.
{"material": "amorphous SiO₂/largely crystalline HfO₂ with an oxide layer of Li", "family": "dipole layers between amorphous silica and largely crystalline hafnia", "design": {"dopant": "Li", "codopant": null, "share": 50}, "added_cations_1e14_per_cm2": {"Li": 7.26}, "method": "Learned potentials made this structure. NEP89 quenched the two films, and PET-MAD relaxed them, and then, with every mass set to 25 u, melted the middle of the stack at 5000 K, held it at 3200 K for 4.5 ps, cooled it to 1400 K in 9 ps and then to 100 K, and relaxed it. r²SCAN at 500 eV (PAW, Γ point, dipole correction) then relaxed it for up to 12 steps, towards 0.12 eV/Å. Atoms tagged 0 stayed where the potentials put them, and those tagged 2 moved as one body. The undoped stacks' and crystalline oxides' values were calculated beforehand in the DFT code, with the same PAW files. A threshold shift is the vacuum step of a blank, which is the same stack with a layer of HfO₂, less this stack's.", "check_against_measurements": "This method missed its check: for six elements, differences between mean shifts were 0.32 V off, where 0.25 was allowed and predicting no change gives 0.44. That supports a large change's direction, and not its size. The other quantities are unchecked. No measured shift was compared for Li.", "limits": "There is no silicon channel, gate metal or fixed charge, and the layer was put at the interface by hand. The potentials have no explicit long-range electrostatics. PET-MAD's energies favour large dipoles more than r²SCAN's do, so it probably exaggerates differences between layers. The slab's free faces can set its gap. The melt's height is fixed by an assumed volume for each oxide, which the added thickness mostly repeats.", "note": "This is one small glass. Its step scatters from glass to glass by 0.6 to 1.2 V, depending on the layer, so only the mean of many is a prediction. A state's shares are as the DFT code divides it among the atoms, and another division would give other shares.", "zero_of_the_shifts": "The blank only adds HfO₂ to HfO₂, which should shift nothing, yet its vacuum step lies 0.26 ± 0.05 V from that of the stack with no layer, for an unknown cause. So the zero of these shifts is unsure by about that much, and those from the blank were mostly more negative than the measured ones.", "threshold_shift_of_all_cells_V": {"mean": -0.852, "standard_error": 0.079, "cells": 126, "mean_from_the_stack_with_no_layer": -0.586}, "r2SCAN": {"vacuum_step_hafnia_less_silica_eV": -2.146, "slab_gap_eV": 3.657, "highest_filled_state_shares": {"O": 0.93, "Si": 0.04, "Hf": 0.0, "Li": 0.02}, "lowest_empty_state_shares": {"O": 0.4, "Si": 0.0, "Hf": 0.6, "Li": 0.0}, "threshold_shift_V": 0.288, "largest_force_left_eV_per_angstrom": 0.088, "dopants": {"Li": {"effective_coordination_number": 2.86, "oxygen_bond_angstrom": 1.946, "share_of_its_oxygens_on_Si": 0.67, "share_of_its_oxygens_on_Hf": 0.56}}, "Si_O_Si_bridges": 41, "oxygens_on_one_Si": 14, "O_O_bonds": 0}, "structure_from_the_learned_potentials": {"cell_angstrom": [10.5, 10.5, 27.0], "elements": "O O Si O Si O O O O O Si Si O O O O O O O Si O O Si O O O O O Si O O O O Si O Si O Si O O Si O O O Si O O O Si O Si Si Si Si Si O O O O O O O O O Si Si Si Si O Si O Si Hf O O O Hf Hf O O O O O O Hf Hf O O O O O O O O O O O O O O O Hf Hf O O Hf Hf O O Hf Hf O O O Hf O O Hf Hf Hf O Hf O O O O O Hf O O Hf Hf O Hf O O O O Hf Hf O O Hf Hf Li Li O O O Li Li Li Li O Li Li", "tags": "000100110111100000111011001101010000010101100100101111111100111110000000112212212121222121111221222222112111122221221122112121122211211112121112111111111111", "positions_angstrom": [[3.497, 2.172, 6.111], [4.709, 10.22, 8.438], [0.591, 2.062, 8.473], [7.466, 2.616, 9.172], [2.102, 1.363, 6.121], [1.678, 7.81, 5.013], [0.833, 2.074, 10.064], [2.84, 3.528, 10.901], [9.574, 1.588, 8.129], [8.405, 0.595, 10.457], [6.758, 4.004, 9.612], [8.015, 6.22, 11.305], [5.443, 3.888, 10.559], [1.025, 2.388, 5.456], [9.637, 4.157, 6.204], [4.038, 8.484, 5.665], [7.383, 0.137, 8.08], [5.687, 0.768, 6.271], [4.844, 8.103, 10.613], [4.074, 4.576, 11.205], [0.172, 6.005, 10.004], [10.448, 8.305, 8.746], [4.669, 1.002, 9.443], [7.841, 4.751, 10.595], [1.365, 6.654, 7.394], [8.922, 6.267, 7.825], [8.394, 7.292, 10.151], [2.373, 7.914, 9.673], [2.509, 8.99, 5.771], [6.921, 9.27, 11.71], [2.26, 10.498, 5.246], [3.245, 1.032, 10.167], [4.19, 7.248, 8.042], [8.236, 1.189, 8.948], [9.948, 6.637, 5.478], [6.011, 10.142, 7.412], [7.526, 5.428, 5.784], [3.884, 7.267, 9.627], [5.747, 3.474, 6.186], [5.023, 8.585, 13.289], [4.978, 2.168, 6.726], [9.77, 10.13, 16.419], [10.172, 2.889, 12.936], [4.911, 2.234, 8.369], [9.001, 5.64, 6.333], [6.647, 6.73, 12.023], [5.216, 6.1, 6.146], [1.629, 1.094, 7.67], [0.78, 1.869, 13.495], [0.963, 3.523, 7.833], [5.809, 8.124, 11.923], [9.649, 6.894, 9.163], [4.595, 1.39, 17.349], [2.243, 2.056, 10.899], [9.632, 6.616, 13.785], [3.744, 5.776, 10.141], [4.003, 5.049, 12.698], [1.923, 1.503, 12.375], [6.573, 4.87, 8.239], [2.074, 9.091, 7.324], [7.283, 1.01, 12.888], [5.798, 0.883, 10.589], [0.352, 0.41, 14.121], [2.471, 9.733, 15.82], [7.098, 0.359, 11.447], [6.244, 4.941, 6.632], [4.938, 7.596, 6.674], [1.471, 7.997, 8.319], [6.199, 8.6, 6.946], [1.042, 6.544, 5.795], [1.518, 5.007, 5.511], [0.704, 3.779, 6.231], [9.904, 8.762, 17.857], [1.032, 2.434, 17.816], [6.322, 6.433, 20.172], [9.822, 3.91, 19.982], [6.34, 3.641, 17.934], [8.072, 5.318, 20.464], [8.068, 9.197, 21.918], [6.011, 1.833, 16.652], [6.322, 3.909, 19.98], [4.558, 2.583, 18.469], [2.822, 6.432, 20.173], [8.007, 2.463, 18.132], [4.572, 5.319, 20.464], [1.07, 0.07, 20.45], [8.075, 6.758, 21.984], [1.072, 4.965, 18.299], [9.821, 1.19, 20.164], [9.606, 2.1, 16.217], [8.022, 10.271, 18.353], [1.404, 2.535, 14.855], [4.573, 5.089, 18.339], [4.569, 9.198, 21.921], [4.572, 6.757, 21.987], [0.542, 5.889, 14.36], [6.319, 9.161, 19.968], [4.57, 3.944, 21.933], [9.822, 6.435, 20.162], [4.57, 1.502, 21.978], [9.822, 9.164, 19.966], [6.323, 7.908, 21.554], [4.625, 6.147, 16.612], [6.844, 9.921, 16.014], [2.822, 9.159, 19.967], [8.035, 6.206, 16.562], [9.786, 3.494, 17.879], [3.158, 1.698, 16.685], [2.024, 8.259, 12.772], [1.071, 5.318, 20.462], [9.822, 7.906, 21.549], [1.072, 3.944, 21.934], [1.071, 1.502, 21.98], [9.267, 5.907, 12.311], [2.822, 7.907, 21.555], [2.821, 1.185, 20.162], [6.238, 4.815, 16.336], [3.192, 8.585, 14.175], [9.822, 2.651, 21.562], [6.321, 2.651, 21.56], [3.196, 6.989, 15.311], [0.989, 1.023, 16.2], [8.07, 3.944, 21.936], [8.056, 7.771, 18.043], [2.82, 3.908, 19.979], [6.296, 7.305, 16.283], [9.856, 4.772, 16.392], [4.57, 0.069, 20.448], [1.067, 6.757, 21.984], [6.321, 1.185, 20.166], [8.028, 0.924, 16.748], [2.721, 3.557, 17.903], [8.071, 1.502, 21.982], [2.754, 9.061, 17.757], [1.124, 10.263, 18.238], [8.04, 4.988, 18.301], [9.846, 7.308, 16.442], [1.07, 9.197, 21.92], [0.987, 6.046, 16.433], [8.071, 0.072, 20.449], [1.363, 7.669, 17.738], [4.421, 7.86, 17.78], [6.38, 8.831, 17.664], [2.821, 2.651, 21.558], [10.309, 4.574, 11.208], [0.492, 9.307, 12.836], [9.735, 8.183, 13.572], [4.631, 10.418, 18.087], [2.827, 4.83, 16.359], [2.78, 5.261, 14.015], [9.623, 9.556, 14.672], [8.442, 2.407, 12.763], [1.397, 7.088, 11.181], [8.348, 6.093, 14.624], [10.292, 3.906, 14.66], [6.598, 9.982, 14.033]]}, "structure_after_r2SCAN": {"cell_angstrom": [10.5, 10.5, 27.0], "elements": "O O Si O Si O O O O O Si Si O O O O O O O Si O O Si O O O O O Si O O O O Si O Si O Si O O Si O O O Si O O O Si O Si Si Si Si Si O O O O O O O O O Si Si Si Si O Si O Si Hf O O O Hf Hf O O O O O O Hf Hf O O O O O O O O O O O O O O O Hf Hf O O Hf Hf O O Hf Hf O O O Hf O O Hf Hf Hf O Hf O O O O O Hf O O Hf Hf O Hf O O O O Hf Hf O O Hf Hf Li Li O O O Li Li Li Li O Li Li", "tags": "000100110111100000111011001101010000010101100100101111111100111110000000112212212121222121111221222222112111122221221122112121122211211112121112111111111111", "positions_angstrom": [[3.497, 2.172, 6.111], [4.709, 10.22, 8.438], [0.591, 2.062, 8.473], [7.452, 2.602, 9.167], [2.102, 1.363, 6.121], [1.678, 7.81, 5.013], [0.834, 2.091, 10.056], [2.841, 3.53, 10.913], [9.574, 1.588, 8.129], [8.404, 0.594, 10.46], [6.735, 3.983, 9.591], [7.991, 6.198, 11.244], [5.43, 3.869, 10.551], [1.025, 2.388, 5.456], [9.637, 4.157, 6.204], [4.038, 8.484, 5.665], [7.383, 0.137, 8.08], [5.687, 0.768, 6.271], [4.861, 8.103, 10.558], [4.077, 4.572, 11.204], [0.171, 5.986, 9.963], [10.448, 8.305, 8.746], [4.673, 1.0, 9.437], [7.826, 4.724, 10.559], [1.365, 6.654, 7.394], [8.922, 6.267, 7.825], [8.379, 7.286, 10.115], [2.368, 7.902, 9.671], [2.509, 8.99, 5.771], [6.924, 9.254, 11.694], [2.26, 10.498, 5.246], [3.248, 1.036, 10.157], [4.19, 7.248, 8.042], [8.236, 1.189, 8.948], [9.948, 6.637, 5.478], [6.011, 10.142, 7.412], [7.526, 5.428, 5.784], [3.872, 7.257, 9.614], [5.747, 3.474, 6.186], [4.978, 8.566, 13.211], [4.978, 2.168, 6.726], [9.63, 10.042, 16.203], [10.098, 2.869, 12.76], [4.911, 2.234, 8.369], [9.001, 5.64, 6.333], [6.63, 6.707, 11.975], [5.216, 6.1, 6.146], [1.629, 1.094, 7.67], [0.681, 1.844, 13.355], [0.963, 3.523, 7.833], [5.807, 8.107, 11.871], [9.65, 6.894, 9.145], [4.468, 1.31, 17.139], [2.246, 2.061, 10.876], [9.597, 6.587, 13.648], [3.744, 5.771, 10.148], [4.026, 5.043, 12.7], [1.905, 1.482, 12.332], [6.573, 4.87, 8.239], [2.074, 9.091, 7.324], [7.259, 0.987, 12.884], [5.793, 0.874, 10.591], [0.231, 0.38, 13.94], [2.347, 9.67, 15.634], [7.093, 0.343, 11.435], [6.244, 4.941, 6.632], [4.938, 7.596, 6.674], [1.471, 7.997, 8.319], [6.199, 8.6, 6.946], [1.042, 6.544, 5.795], [1.518, 5.007, 5.511], [0.704, 3.779, 6.231], [9.783, 8.684, 17.636], [0.903, 2.345, 17.627], [6.196, 6.331, 19.95], [9.696, 3.808, 19.761], [6.206, 3.558, 17.708], [7.946, 5.216, 20.243], [7.941, 9.095, 21.696], [5.873, 1.765, 16.435], [6.196, 3.807, 19.759], [4.432, 2.488, 18.272], [2.695, 6.331, 19.952], [7.863, 2.369, 17.929], [4.445, 5.217, 20.242], [0.944, -0.032, 20.228], [7.949, 6.656, 21.763], [0.955, 4.87, 18.096], [9.695, 1.088, 19.942], [9.466, 2.014, 16.032], [7.893, 10.182, 18.139], [1.255, 2.504, 14.737], [4.461, 4.995, 18.111], [4.443, 9.096, 21.7], [4.445, 6.655, 21.766], [0.489, 5.838, 14.213], [6.192, 9.059, 19.747], [4.444, 3.842, 21.712], [9.696, 6.334, 19.941], [4.443, 1.4, 21.757], [9.696, 9.062, 19.745], [6.196, 7.806, 21.333], [4.518, 6.066, 16.389], [6.687, 9.846, 15.832], [2.695, 9.057, 19.746], [7.921, 6.134, 16.364], [9.648, 3.398, 17.657], [3.034, 1.619, 16.479], [1.969, 8.232, 12.618], [0.944, 5.216, 20.241], [9.696, 7.804, 21.328], [0.946, 3.842, 21.713], [0.945, 1.4, 21.759], [9.26, 5.854, 12.202], [2.695, 7.805, 21.333], [2.694, 1.083, 19.941], [6.129, 4.734, 16.113], [3.116, 8.547, 14.023], [9.695, 2.55, 21.34], [6.195, 2.549, 21.339], [3.084, 6.943, 15.139], [0.858, 0.934, 16.017], [7.944, 3.842, 21.715], [7.944, 7.685, 17.832], [2.693, 3.807, 19.757], [6.181, 7.226, 16.089], [9.74, 4.691, 16.189], [4.443, -0.033, 20.227], [0.94, 6.655, 21.763], [6.195, 1.083, 19.944], [7.887, 0.846, 16.545], [2.595, 3.461, 17.683], [7.945, 1.4, 21.761], [2.639, 8.969, 17.557], [0.997, 10.177, 18.027], [7.912, 4.89, 18.09], [9.748, 7.224, 16.262], [0.944, 9.095, 21.699], [0.884, 5.969, 16.27], [7.945, -0.03, 20.227], [1.254, 7.588, 17.553], [4.297, 7.771, 17.578], [6.255, 8.741, 17.463], [2.695, 2.549, 21.337], [10.218, 4.502, 11.084], [0.432, 9.281, 12.645], [9.711, 8.146, 13.412], [4.509, 10.341, 17.883], [2.709, 4.744, 16.148], [2.688, 5.171, 13.922], [9.458, 9.566, 14.422], [8.32, 2.475, 12.675], [1.377, 7.014, 11.129], [8.281, 6.077, 14.447], [10.216, 3.891, 14.459], [6.397, 9.974, 13.926]]}, "run_times": ["melt and quench of 2 cells with the learned potential PET-MAD, 64 runs (156 atoms): 1,979 to 5,468 s each on 4 vCPUs (AMD EPYC, Intel Xeon).", "r²SCAN relaxation, 126 runs (156 atoms): 79 to 797 s each on 16 vCPUs (AMD EPYC, Intel Xeon).", "HSE06 single point, 4 runs (156 atoms): 360 to 636 s each on 16 vCPUs (AMD EPYC, Intel Xeon)."]}